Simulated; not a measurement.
{"formula": "Ca2AgZnN", "space_group": "P2_1/m", "property": "electric field gradients and quadrupole couplings", "method": {"name": "r²SCAN", "program": "dft", "known_error": "In our tests on 74 crystals, 83 quadrupole couplings of various elements lay typically 10% from the measured ones, and within 25% four times in five, though small ones can be far off."}, "notes": ["The gradients are for atoms at rest. Vzz is the tensor's principal value of largest size. A coupling is the size of eQVzz/h, for the isotope's tabulated quadrupole moment Q (Stone, IAEA, INDC(NDS)-0833, 2021). A site's number counts its element's sites in the structure's order."], "caution": "Some of these results are doubtful; see the notes after them.", "values": {"sites": {"Ca1": {"Vzz_1e21_V_per_m2": 3.05, "asymmetry": 0.25, "isotope": "43Ca", "quadrupole_coupling_size_MHz": 3.01, "highest_NQR_line_MHz": 0.642}, "Ca2": {"Vzz_1e21_V_per_m2": 0.83, "asymmetry": 0.42, "isotope": "43Ca", "quadrupole_coupling_size_MHz": 0.817, "highest_NQR_line_MHz": 0.172}, "Ag": {"Vzz_1e21_V_per_m2": 11.3, "asymmetry": 0.35}, "Zn": {"Vzz_1e21_V_per_m2": -9.53, "asymmetry": 0.15, "isotope": "67Zn", "quadrupole_coupling_size_MHz": 28.1, "highest_NQR_line_MHz": 8.4}, "N": {"Vzz_1e21_V_per_m2": 3.25, "asymmetry": 0.46, "Vzz_axis": "towards a neighbouring Zn", "isotope": "14N", "quadrupole_coupling_size_MHz": 1.61, "highest_NQR_line_MHz": 1.39}}}, "structure": {"cell": {"a": 7.668, "b": 3.566, "c": 7.973, "beta": 115.05}, "sites": [["Ca", "2e", 0.1299, 0.25, 0.3781], ["Ca", "2e", 0.1906, 0.25, 0.0025], ["Ag", "2e", 0.6544, 0.25, 0.2744], ["Zn", "2e", 0.5672, 0.25, 0.637], ["N", "2e", 0.8464, 0.25, 0.809]], "relaxed_in": "r²SCAN", "starting_structure": "a calculated one from the Alexandria database"}, "ground_state": {"method": "r²SCAN", "program": "dft", "energy_above_hull_meV_per_atom": 50, "magnetic_order": "none"}, "notes_on_the_results": {"notes": ["By Löwdin's projections, N's p orbital along the axis of Vzz holds 1.44 electrons, and the two across it 1.51 each on average. These counts move charge from anions to cations, so they compare only between sites with like neighbours, and to about 0.03 electron. In our tests an imbalance of under 0.2 electron followed the gradient poorly.", "At Ca1, Ca2, Ag and Zn, a coarser mesh of k-points may change the gradient by up to a quarter, or by 0.04 × 10²¹ V/m² where it is small."]}, "run_times": {"this_property": ["r²SCAN single point with electric field gradients, 2 runs (10 atoms): 22 s (1,008 k-points) and 43 s (2,160 k-points) on 16 vCPUs (AMD EPYC).", "r²SCAN single point (10 atoms, 432 k-points): 17 s on 16 vCPUs (AMD EPYC).", "Together these used 22 vCPU-minutes."]}}